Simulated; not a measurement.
{"formula": "LiCa2IrO6", "space_group": "P2_1/c", "property": "relaxed structure and formation energy", "method": {"name": "r²SCAN", "program": "Our DFT code, and our DFT code for spin–orbit coupling, in r²SCAN's locally collinear form", "known_error": "On oxides and halides in our tests, it missed measured formation enthalpies by 0.07 eV per atom and volumes by 1% on average. Its competing phases and elements may have used any of our builds. Put on one zero, their energies agreed within 0.13 meV per atom in nine of ten, but about one magnetic run in fifty ended in another state."}, "notes": ["A learned potential took the relaxation's first steps, and DFT finished it. No distortion of lower symmetry was looked for, except any that an order of spins or orbitals brings, so the crystal may be unstable against one.", "The values with spin–orbit coupling rest on a further run, with no atom moved and the spins started along c. All the others leave it out. In our tests on six compounds, our DFT code and VASP differed by 0.01 eV per atom on average in the coupling's effect on the formation energy.", "The hull is built from a list of measured and predicted phases of these elements, in the same method. Most of those were relaxed by a learned potential and then loosely by DFT, which in a few left the potential's cell as it was.", "In our tests the cohesive energies of 22 transition metals missed by 0.4 eV per atom on average, and a compound carries its elements' errors in proportion.", "The states at the Fermi level are averaged over about 0.1 eV.", "A label such as O1 counts that element's sites, in the structure's order.", "The formation energy is relative to bcc Li, fcc Ca, fcc Ir and O₂ molecules.", "Our list of phases has no other structure of this formula, so none was compared.", "Without a U, r²SCAN can turn an insulating oxide or halide with moments into a metal.", "The magnetic orders were compared without spin–orbit coupling, which is strong on Ir, and can change which is lowest.", "r²SCAN can give a metal moments that are too large, or that the real one lacks, and can choose the wrong order."], "caution": "Some of these results are doubtful; see the notes after them.", "structure": {"cell": {"a": 5.368, "b": 5.617, "c": 9.207, "beta": 124.97}, "sites": [["Li", "2a", 0, 0, 0], ["Ca", "4e", 0.2304, 0.0667, 0.7468], ["Ir", "2d", 0.5, 0, 0.5], ["O", "4e", 0.1639, 0.1872, 0.4532], ["O", "4e", 0.2696, 0.7183, 0.4496], ["O", "4e", 0.3525, 0.0264, 0.2589]], "relaxed_in": "r²SCAN", "before_relaxation": {"source": "a calculated one from the Alexandria database", "space_group": "P2_1/c", "cell": {"a": 5.426, "b": 5.693, "c": 9.349, "beta": 124.93}, "sites": [["Li", "2a", 0, 0, 0], ["Ca", "4e", 0.2308, 0.0672, 0.747], ["Ir", "2d", 0.5, 0, 0.5], ["O", "4e", 0.1624, 0.1858, 0.4526], ["O", "4e", 0.268, 0.7169, 0.4469], ["O", "4e", 0.3564, 0.0297, 0.2595]]}}, "values": {"formation_energy_eV_per_atom": -2.009, "energy_above_hull_meV_per_atom": 16, "cohesive_energy_eV_per_atom": 5.0, "band_gap_eV": 0.0, "states_at_fermi_level_per_eV_per_atom": 0.34, "unenhanced_sommerfeld_coefficient_mJ_per_K2_per_mol_of_atoms": 0.8, "density_g_per_cm3": 5.48, "volume_Å3_per_atom": 11.38, "magnetic_order": "ferromagnetic", "kind_of_order_is_decided_in_this_method": false, "net_moment_μB_per_formula_unit": 2.0, "formation_energy_with_spin_orbit_eV_per_atom": -2.021, "band_gap_with_spin_orbit_eV": 0.0, "states_at_fermi_level_with_spin_orbit_per_eV_per_atom": 0.24, "dimensions_of_bonding": 3, "is_polar": false, "nearest_neighbours_Å": {"Ir–O": 1.89, "Li–O": 2.03, "Ca–O": 2.33}, "neighbours": {"Li": "6 O (2 at 2.03, 2 at 2.12 and 2 at 2.14 Å) [LiO₆ octahedron]", "Ca": "8 O at 2.33 to 2.67 Å [1 more O at 3.14 Å]", "Ir": "6 O (4 at 1.89 and 2 at 1.91 Å) [IrO₆ octahedron]", "O1": "1 Ir at 1.91 Å, 1 Li at 2.12 Å and 3 Ca (1 at 2.33, 1 at 2.54 and 1 at 2.60 Å)", "O2": "1 Ir at 1.89 Å, 1 Li at 2.14 Å and 3 Ca (1 at 2.38, 1 at 2.52 and 1 at 2.67 Å)", "O3": "1 Ir at 1.89 Å, 1 Li at 2.03 Å and 2 Ca at 2.33 and 2.36 Å"}, "shortest_distances_of_other_pairs_Å": {"Li–Ca": 3.07, "Ca–Ir": 3.1, "Ca–Ca": 3.77, "Li–Ir": 3.77}, "lowest_mixture_of_other_formulas": [{"formula": "Ca3IrO6", "space_group": "R-3", "share_of_atoms": 0.625, "formation_energy_eV_per_atom": -2.364, "structure_is_from": "OQMD"}, {"formula": "Li4IrO5", "space_group": "P-1", "share_of_atoms": 0.25, "formation_energy_eV_per_atom": -1.69, "structure_is_by_analogy": true}, {"formula": "Ca2Ir2O7", "space_group": "Fd-3m", "share_of_atoms": 0.069, "formation_energy_eV_per_atom": -1.795, "structure_is_from": "Alexandria"}, {"formula": "O2", "space_group": "C2/m", "share_of_atoms": 0.056, "formation_energy_eV_per_atom": -0.028, "structure_is_from": "the Materials Project"}], "energy_above_that_mixture_meV_per_atom": 16}, "notes_on_the_results": {"notes": ["Through its 6 O, Li shares faces with 2 Ca, edges with 4 Ca, and corners with 2 Ca and 6 Ir. Through its 8 O, Ca shares faces with 1 Li and 1 Ir, edges with 2 Li, 4 Ca and 2 Ir, and corners with 1 Li, 6 Ca and 1 Ir. Through its 6 O, Ir shares faces with 2 Ca, edges with 4 Ca, and corners with 6 Li and 2 Ca.", "The relaxed crystal is itself among the listed phases, one from Alexandria.", "The magnetic order is undecided, since the lowest states are too close to rank with confidence.", "The spins' common axis was held where it started, and another may be lower in energy.", "With spin–orbit coupling, Ir's spin density can point many ways within each atom, and r²SCAN has no unique form for that. The run with it takes the locally collinear form, which follows the spin's direction at each point. The gap and Ir's spin can depend strongly on that choice, and on the code. The projected form, which is our DFT code's default and takes only the spin along one axis, tends to give narrower gaps, and the multicollinear form wider ones. None is known to be the most accurate. We haven't tested this form's energies or densities of states against another code."]}, "run_times": {"relaxation_and_ground_state": ["The learned potential PET-MAD, first guess at the structure, which DFT may not use (20 atoms): 10 s on 4 vCPUs (AMD EPYC).", "Our DFT code, r²SCAN single point, 2 runs (20 atoms): 20 s (120 k-points, light settings) and 29 s (48 k-points, spin-polarised) on 4 vCPUs (Intel Xeon).", "Our DFT code, r²SCAN single point, 19 runs (spin-polarised): from 7 s (40 atoms, 54 k-points, light settings) to 5.3 min (80 atoms, 128 k-points) on 16 vCPUs, summing to 16 min.", "Our DFT code, r²SCAN relaxation, 5 runs (spin-polarised): from 17 s (20 atoms, 200 k-points, 6 steps) to 2.6 min (80 atoms, 48 k-points, 5 steps) on 16 vCPUs, summing to 7.3 min.", "Our DFT code, r²SCAN single point with band energies, 2 runs (20 atoms, 512 k-points, spin-polarised): 81 s (bands at 71 k-points) and 2.5 min (bands at 260 k-points) on 16 vCPUs (Intel Xeon).", "Our DFT code, r²SCAN single point (20 atoms, 96 k-points, with the density of states on a finer mesh, spin-polarised): 6.8 min on 4 vCPUs (Intel Xeon).", "Our DFT code, r²SCAN+SOC single point (20 atoms, 96 k-points, with the density of states on a finer mesh): 1.8 h on 4 vCPUs (Intel Xeon).", "Together these used 15 vCPU-hours."]}}